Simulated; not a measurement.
{"property": "binding energies and charge levels of a defect pair", "host": "silicon", "formula": "Si", "space_group": "Fd-3m", "defect": "S on a site of Si next to S on a site of Si", "symbol": "S_Si–S_Si", "method": "The defects' values and the gaps are calculated by DFT, and not measured. The main ones are the hybrid HSE06's, with r²SCAN's beside them where those were obtained. The program is the DFT code, a plane-wave PAW code, at 420 eV, with one mean-value k-point in each supercell. In every functional the cell is held at r²SCAN's lattice, and the host's sites and the distances between them are r²SCAN's. At each charge r²SCAN relaxed many starts in the small cell (sites, bonds made or broken, spins and random moves), and the best of those in the main cell. HSE06 then relaxed the best few at the charges that might be stable, with further starts where a carrier might settle on one atom. In the main cell the lowest states' energies add r²SCAN's change from that k-point to a 2×2×2 mesh. Charged cells have Kumagai and Oba's correction (Phys. Rev. B 89, 195205), by our own code, with the static permittivity. Band edges are the perfect crystal's in the same functional, a hybrid's from a coarse mesh plus r²SCAN's change to a fine one, and they aren't shifted to the measured gap. As a check of the size, r²SCAN's lowest structures were relaxed again in the large cell. There is no spin–orbit coupling, dispersion term or vibrational energy. Each run's spin is collinear and fixed. Open shells with no net spin were tried only on dangling bonds in a covalent crystal, or where some moments had turned over by themselves. Holes on separate anions were mostly tried only with parallel spins, so their net spin is undecided.", "known_error": "Against 60 measured levels of pairs, most of them in Si and none a deep one in an oxide, this method's HSE06 missed by 0.09 eV on average and by at most 0.42, so close levels or spins may be in the wrong order, and 14 of the 60 came out metastable or at or beyond a band's edge. Against 18 measured binding energies HSE06 missed by 0.21 eV on average and by at most 0.74, nearly always binding too strongly. Other functionals' values weren't checked against measurements. Levels in wide-gap oxides and nitrides are probably less sure, since they move with the share of exact exchange. The large cell moved about 95% of r²SCAN's levels and bindings by 0.09 eV or less, though it tends to move a layered host's further. Searching 61 defects again, with three times the random moves, found a lower state in HSE06 for 5 of them, by 0.2 to 0.5 eV, and at 7 of 183 stable charges.", "definitions": "The two parts are nearest neighbours of their kinds of site, and an interstitial lies beside its partner or on an atom beside it. A binding energy is the separate parts' energy less the pair's, so it's positive where they attract. At a fixed charge the parts share it in the cheapest way that their counted states allow, which may leave a hole (h⁺) or an electron (e⁻) to the crystal. At a given Fermi level each has its own stable charge, and electrons come and go at that level. A neutral defect is the lowest of its neutral state and its charged ones with their carriers given to the crystal, at the band's edge or self-trapped. Each charge has the lowest sites, shape and spin that were found for it, so a level may join states on unlike sites. Levels are thermodynamic. Stable charges, structures and unlabelled values are HSE06's. A level at or just beyond an edge is of a localised state, and may lie inside the real gap, above all where HSE06's is too narrow. Another functional's values are for the same charges, from its own valence band, and may lie outside its own gap. They're left out where no such state was obtained in it, or its lowest isn't counted. A state isn't counted if a carrier has over 30% of its weight spread on the far half of the atoms, so shallow, hydrogen-like levels are missing, and such a donor or acceptor shows as charged across the gap. Nor is one in which the host breaks down at an extreme charge, by joining its anions with more holes than the parts bring or by further atoms leaving their sites, though most that have a milder charge's shape do count, as do most pairs with v_O at +2. Such states weren't searched in full. A state's energy is its cell's less the perfect cell's, with its electrons exchanged at the valence band's top and no reservoir for its atoms. Its nearest atoms are in Å from its middle. An atom's moment is the spin in its share of the cell, which can be a neighbour's dangling bond's. A small v is a vacancy.", "notes_with_values_in_HSE06_unless_they_name_another_method": [], "band_gap_eV": {"HSE06": 1.14, "r2SCAN": 0.77}, "binding_energies": {"at_fixed_charge": [{"reaction": "S_Si(+1) + S_Si(+1) → S_Si–S_Si(+2)", "binding_eV": {"HSE06": 2.35, "r2SCAN": 2.13, "r2SCAN_in_the_large_cell": 2.14}}, {"reaction": "S_Si(0) + S_Si(+1) → S_Si–S_Si(+1)", "binding_eV": {"HSE06": 2.48, "r2SCAN": 2.27, "r2SCAN_in_the_large_cell": 2.29}}, {"reaction": "S_Si(0) + S_Si(0) → S_Si–S_Si(0)", "binding_eV": {"HSE06": 2.36, "r2SCAN": 2.18, "r2SCAN_in_the_large_cell": 2.24}}], "by_fermi_level_in_HSE06": [{"fermi_level": "the valence band's top", "reaction": "S_Si(+2) + S_Si(+2) + 2 e⁻ → S_Si–S_Si(+2)", "binding_eV": {"HSE06": 1.28}}, {"fermi_level": "mid-gap", "reaction": "S_Si(+1) + S_Si(+1) → S_Si–S_Si(+2)", "binding_eV": {"HSE06": 2.35}}, {"fermi_level": "the conduction band's bottom", "reaction": "S_Si(0) + S_Si(0) → S_Si–S_Si(0)", "binding_eV": {"HSE06": 2.36}}], "between_neutral_defects_in_HSE06": {"binding_eV": {"HSE06": 2.36}, "with_their_carriers_in_the_crystal": []}}, "stable_charges_in_HSE06": [2, 1, 0], "charge_transition_levels": [{"transition": "(+2/+1)", "above_valence_band_eV": {"HSE06": 0.78, "r2SCAN": 0.44, "r2SCAN_in_the_large_cell": 0.42}, "below_conduction_band_in_HSE06_eV": 0.36}, {"transition": "(+1/0)", "above_valence_band_eV": {"HSE06": 1.02, "r2SCAN": 0.68, "r2SCAN_in_the_large_cell": 0.62}, "below_conduction_band_in_HSE06_eV": 0.12}], "parts_alone": {"S_Si": {"stable_charges_in_HSE06": [2, 1, 0], "charge_transition_levels": [{"transition": "(+2/+1)", "above_valence_band_eV": {"HSE06": 0.54, "r2SCAN": 0.22, "r2SCAN_in_the_large_cell": 0.22}, "below_conduction_band_in_HSE06_eV": 0.61}, {"transition": "(+1/0)", "above_valence_band_eV": {"HSE06": 0.91, "r2SCAN": 0.58, "r2SCAN_in_the_large_cell": 0.57}, "below_conduction_band_in_HSE06_eV": 0.24}]}}, "states": [{"method": "HSE06, with r²SCAN's change to the finer mesh in its energy", "charge": 2, "stable_for_fermi_levels_eV": [0.0, 0.78], "net_spin_μB": 0, "structure": "One S lies 0.39 Å from a 4-fold site of Si, with 3 Si at 2.29 Å. One S lies 0.39 Å from a 4-fold site of Si, with 3 Si at 2.29 Å. Those two atoms are 3.14 Å apart.", "energy_eV": {"HSE06": -533.199}, "of_which_Kumagai_Oba_correction_eV": 0.414, "nearest_atoms": ["S -0.91 0.91 0.91", "S 0.91 -0.91 -0.91", "Si 2.12 -2.12 0.61", "Si -2.12 2.12 -0.61", "Si 0.61 2.12 2.12", "Si -0.61 -2.12 -2.12", "Si -2.12 -0.61 2.12", "Si 2.12 0.61 -2.12"]}, {"method": "HSE06, with r²SCAN's change to the finer mesh in its energy", "charge": 1, "stable_for_fermi_levels_eV": [0.78, 1.02], "net_spin_μB": 1, "structure": "One S lies 0.40 Å from a 4-fold site of Si, with 3 Si at 2.29 to 2.30 Å. One S lies 0.40 Å from a 4-fold site of Si, with 3 Si at 2.29 to 2.30 Å. Those two atoms are 3.16 Å apart. No atom near it has a moment of 0.1 μB.", "energy_eV": {"HSE06": -532.419}, "of_which_Kumagai_Oba_correction_eV": 0.115, "nearest_atoms": ["S 0.91 0.91 -0.91", "S -0.91 -0.91 0.91", "Si -2.11 0.63 2.12", "Si 2.11 -0.62 -2.12", "Si -0.62 2.11 -2.12", "Si 0.63 -2.11 2.11", "Si -2.11 -2.12 -0.63", "Si 2.12 2.12 0.63"]}, {"method": "HSE06, with r²SCAN's change to the finer mesh in its energy", "charge": 0, "stable_for_fermi_levels_eV": [1.02, 1.14], "net_spin_μB": 0, "structure": "One S lies 0.42 Å from a 4-fold site of Si, with 3 Si at 2.30 to 2.31 Å. One S lies 0.42 Å from a 4-fold site of Si, with 3 Si at 2.30 Å. Those two atoms are 3.19 Å apart.", "energy_eV": {"HSE06": -531.396}, "of_which_Kumagai_Oba_correction_eV": 0, "nearest_atoms": ["S -0.92 -0.92 0.92", "S 0.92 0.92 -0.92", "Si -2.12 0.64 2.11", "Si 2.12 -0.64 -2.11", "Si -2.11 -2.11 -0.64", "Si 2.12 2.11 0.64", "Si -0.65 2.12 -2.12", "Si 0.65 -2.12 2.12"]}], "search": {"charges_tried": [-2, -1, 0, 1, 2, 3, 4, 5, 6], "r2SCAN_relaxations_in_the_small_cell": 366, "r2SCAN_relaxations_in_the_main_cell": 19, "HSE06_relaxations": 4}, "host_crystal": {"lattice": "relaxed in r²SCAN", "primitive_cell_Å": ["0.0000 2.7221 -2.7221", "-2.7221 -2.7221 0.0000", "0.0000 2.7221 2.7221"], "atoms_Å": ["Si -2.0415 0.6805 -2.0416", "Si -0.6805 2.0416 2.0416"], "static_permittivity_in_r2SCAN_xx_yy_zz": [11.7, 11.7, 11.7], "supercells": {"small": {"atoms": 64, "nearest_image_Å": 10.9}, "main": {"atoms": 216, "nearest_image_Å": 16.3, "matrix": [[-3, -6, -3], [-3, 0, 3], [-3, 0, -3]], "k_point": [0.23, -0.23, -0.25]}, "large": {"atoms": 512, "nearest_image_Å": 21.8}}}, "run_times": ["search of many r²SCAN relaxations, four at a time, in the small cell, 11 runs (64 atoms): 222 to 927 s each on 16 vCPUs (AMD EPYC).", "r²SCAN relaxation, in the main cell, 20 runs: 69 to 504 s each on 8 vCPUs (AMD EPYC).", "HSE06 band edges, in the primitive cell (2 atoms): 7 s on 32 vCPUs (AMD EPYC).", "r²SCAN band edges, in the primitive cell, 2 runs (2 atoms): 6 to 14 s each on 32 vCPUs (AMD EPYC).", "HSE06 relaxation, in the main cell, 5 runs: 7 to 14 s each on one H100.", "r²SCAN single point, in the main cell on 2×2×2 k-points, 11 runs: 87 to 292 s each on 16 vCPUs (AMD EPYC).", "r²SCAN single point, in the main cell, 3 runs: 53 to 144 s each on 8 vCPUs (AMD EPYC).", "r²SCAN relaxation, in the large cell: 113 s on 32 vCPUs (AMD EPYC).", "r²SCAN relaxation, in the large cell, 3 runs: 8 to 15 s each on one H100."]}